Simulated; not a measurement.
{"formula": "Cs6Au3Br2Cl", "space_group": "C2/m", "property": "orbital make-up of the electronic states", "method": {"name": "r²SCAN+rVV10, with Löwdin's projections of the states", "program": "our DFT code", "known_error": "In our tests on 61 crystals, our DFT code and VASP agreed within 0.05 eV on a centre and 1 point on a share nine times in ten, but another choice of orbitals often changes a share by 10 to 60% of itself, and typically moves a centre by 0.1 eV, or by 0.3 for an early metal's d and 0.7 for a metal's p."}, "notes": ["Our DFT code projects the states on free atoms' orbitals, made orthogonal by Löwdin's method, and our own script averages over energy, so counts and shares are approximate.", "A shell's centre is the mean energy of the middle 80% of its filled states, over all its element's atoms, and its marks are the means around their 10% and 90% points. Its count includes its share of the bonds, so a formally empty shell has one too.", "Energies are from the valence-band top, and states are counted down to −12 eV, or −17 for Cs 5p, Br 4p and Cl 3p. A shell may have gaps between its marks, so its centre is a mean and needn't be a level. Weight in a distant band can pull a mark far out, and the centre too.", "The shares of the highest filled and the lowest empty state are means over any states that are degenerate with them. Those within 0.3 eV can differ, since a flatter band nearby can outweigh that state.", "The empty d shell of Cs isn't projected on, so the other atoms' shares take in part of that weight.", "These states are calculated without spin–orbit coupling, which would split Au 5d, Br 4p and Cs 5p.", "The remaining notes are on the crystal's structure and ground state.", "In our tests on compounds of Rh, Ir, Pd, Pt or Au with oxygen or a halogen, the gap in r²SCAN+rVV10 was typically 30 to 50% narrower than HSE06's, which may itself be too wide."], "caution": "Some of these results are doubtful; see the notes after them.", "structure": {"cell": {"a": 8.698, "b": 15.059, "c": 8.809, "beta": 109.22}, "sites": [["Cs", "4i", 0.2585, 0, 0.7483], ["Cs", "8j", 0.244, 0.3376, 0.7457], ["Au", "2a", 0, 0, 0], ["Au", "4g", 0, 0.3293, 0], ["Br", "4h", 0, 0.1658, 0.5], ["Cl", "2d", 0, 0.5, 0.5]], "relaxed_in": "r²SCAN+rVV10", "starting_structure": "a calculated one from the Alexandria database"}, "values": {"filled_shells": {"Cs 5p": {"electrons_per_atom": 6.0, "centre_eV": -7.36, "lower_mark_eV": -7.5, "upper_mark_eV": -7.3}, "Au 5d": {"electrons_per_atom": 10.0, "centre_eV": -1.11, "lower_mark_eV": -1.2, "upper_mark_eV": -1.0}, "Br 4p": {"electrons_per_atom": 5.8, "centre_eV": -1.45, "lower_mark_eV": -1.6, "upper_mark_eV": -1.2}, "Cl 3p": {"electrons_per_atom": 5.8, "centre_eV": -1.77, "lower_mark_eV": -1.8, "upper_mark_eV": -1.6}}, "shares_within_0.3_eV_of_the_valence_band_top_percent": {"Br 4p": 3, "Cl 3p": 1, "the rest": 96}, "shares_within_0.3_eV_of_the_conduction_band_bottom_percent": {"Br 4p": 1, "the rest": 99}, "shares_of_the_highest_filled_state_percent": {"Br 4p": 2, "the rest": 98}, "shares_of_the_lowest_empty_state_percent": {"the rest": 100}}, "ground_state": {"method": "r²SCAN+rVV10", "program": "our DFT code", "energy_above_hull_meV_per_atom": 78, "magnetic_order": "none"}, "notes_on_the_results": {"notes": ["The highest energy at which Cs 5p holds most of the states is −7.18 eV, and the next band begins 5.25 eV above that.", "The rest of the states lies in shells that aren't named, such as most elements' outer s, or in no orbital, as between the atoms. At the valence-band top and conduction-band bottom it is so large that the named shells are a poor description. Most metals' empty p shells aren't projected on, so their neighbours' counts and shares take in part of that weight."]}, "run_times": {"this_property": ["Our DFT code, r²SCAN+rVV10 single point with density of states (12 atoms, 48 k-points, 448-point k-mesh for the density of states): 1.8 min on 16 vCPUs (Intel Xeon)."]}}